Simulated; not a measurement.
{"formula": "K2VOF5", "space_group": "Cm", "property": "relaxed structure and formation energy", "method": {"name": "r²SCAN", "program": "dft", "known_error": "On oxides and halides in our tests, it missed measured formation enthalpies by 0.07 eV per atom and volumes by 1% on average. Its competing phases and elements may have used any of our builds. Put on one zero, their energies agreed within 0.13 meV per atom in nine of ten, but about one magnetic run in fifty ended in another state."}, "notes": ["A learned potential took the relaxation's first steps, and DFT finished it. No distortion of lower symmetry was looked for, except any that an order of spins or orbitals brings, so the crystal may be unstable against one.", "The hull is built from a list of measured and predicted phases of these elements, in the same method. Most of those were relaxed by a learned potential and then loosely by DFT, which in a few left the potential's cell as it was.", "In our tests the cohesive energies of 22 transition metals missed by 0.4 eV per atom on average, and a compound carries its elements' errors in proportion.", "A label such as F1 counts that element's sites, in the structure's order.", "The formation energy is relative to bcc K, bcc V, O₂ molecules and F₂ molecules.", "In a chromate or an alkali metal's vanadate, the gap in r²SCAN can be too wide, as four were by 15 to 23% in our tests."], "structure": {"cell": {"a": 5.964, "b": 10.342, "c": 4.793, "beta": 90.1}, "sites": [["K", "4b", 0, 0.1653, 0], ["V", "2a", 0.4907, 0, 0.4964], ["O", "2a", 0.27, 0, 0.3046], ["F", "2a", 0.7671, 0, 0.7299], ["F", "4b", 0.1389, 0.3714, 0.3059], ["F", "4b", 0.3881, 0.1245, 0.7414]], "relaxed_in": "r²SCAN", "before_relaxation": {"source": "a calculated one from the Alexandria database", "space_group": "Cm", "cell": {"a": 6.043, "b": 10.508, "c": 4.917, "beta": 90.42}, "sites": [["K", "4b", 0, 0.1655, 0], ["V", "2a", 0.4908, 0, 0.4963], ["O", "2a", 0.2679, 0, 0.3027], ["F", "2a", 0.7656, 0, 0.7304], ["F", "4b", 0.1406, 0.3715, 0.3061], ["F", "4b", 0.3861, 0.1257, 0.7367]]}}, "values": {"formation_energy_eV_per_atom": -3.002, "energy_above_hull_meV_per_atom": 45, "cohesive_energy_eV_per_atom": 4.51, "band_gap_eV": 3.29, "gap_is_direct": false, "least_direct_gap_eV": 3.32, "density_g_per_cm3": 2.7, "volume_Å3_per_atom": 16.43, "magnetic_order": "none", "dimensions_of_bonding": 3, "is_polar": true, "nearest_neighbours_Å": {"V–O": 1.6, "V–F": 1.84, "K–F": 2.55}, "neighbours": {"K": "5 F at 2.55 to 2.72 Å and 1 O at 2.76 Å", "V": "1 O at 1.60 Å and 5 F (2 at 1.84, 2 at 1.85 and 1 at 1.99 Å) [VOF₅ octahedron, uneven bonds, angles 83 to 96°]", "O": "1 V at 1.60 Å and 2 K at 2.76 Å", "F1": "1 V at 1.99 Å and 2 K at 2.55 Å", "F2": "1 V at 1.84 Å and 2 K at 2.63 and 2.72 Å", "F3": "1 V at 1.85 Å and 2 K at 2.59 and 2.66 Å"}, "shortest_distances_of_other_pairs_Å": {"K–K": 3.42}, "lowest_mixture_of_other_formulas": [{"formula": "KVOF4", "space_group": "P2_1/c", "share_of_atoms": 0.778, "formation_energy_eV_per_atom": -3.058, "structure_is_from": "the Materials Project"}, {"formula": "KF", "space_group": "Fm-3m", "share_of_atoms": 0.222, "formation_energy_eV_per_atom": -2.929, "structure_is_from": "the Materials Project"}], "energy_above_that_mixture_meV_per_atom": 27}, "notes_on_the_results": {"notes": ["The crystal lies 45 meV per atom above another structure of this formula, one from Alexandria in space group I4mm. That structure has a formation energy of −3.047 eV per atom and 15.3 Å³ per atom, and is listed with 9 atoms in its primitive cell. On its own mesh of k-points, that structure's gap is 3.3 eV in r²SCAN.", "No moments survive from a start with parallel spins.", "The band gap is indirect, from the zone-boundary point k = (0.5, 0.5, 0) to the zone-boundary point k = (0, 0, 0.5). The least direct gap lies at a point near k = (0.39, 0, −0.13). Here k is in the reciprocal axes of the conventional cell."]}, "run_times": {"relaxation_and_ground_state": ["The learned potential PET-OMat, first guess at the structure, which DFT may not use (9 atoms): 8 s on 4 vCPUs (AMD EPYC).", "r²SCAN single point, 2 runs (9 atoms): 19 s (64 k-points, spin-polarised) and 26 s (256 k-points) on 4 vCPUs (Intel Xeon).", "r²SCAN relaxation (9 atoms, 64 k-points, 6 steps): 19 s on 4 vCPUs (Intel Xeon).", "r²SCAN single point with band energies, 2 runs (9 atoms, 64 k-points): 18 s (bands at 33 k-points) and 23 s (bands at 125 k-points) on 4 vCPUs (Intel Xeon).", "Together these used 7.5 vCPU-minutes."]}}